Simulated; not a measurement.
{"formula": "CsBeCrSe3", "space_group": "Cmcm", "property": "lattice thermal conductivity", "of": {"temperature_K": 300}, "method": {"name": "the phonons' Boltzmann equation with three-phonon, four-phonon and isotope scattering but none by spins, and wave-like tunnelling between branches, on forces from r²SCAN+rVV10", "program": "The DFT code, phono3py 4.13 and FourPhonon 1.3, with our own scripts for the force constants", "known_error": "In our test of r²SCAN near 300 K on 44 crystals that are bonded in three dimensions, it lay typically 13% above single crystals' measured values and 50% above polycrystals', and one in ten was off by a factor of 2. None of those was a metal or a magnet, or held hydrogen."}, "notes": ["The crystal is taken as perfectly ordered, and any mixing of its elements on one kind of site, as in a solid solution, would usually lower the conductivity, and greatly if their masses differ widely.", "The conductivity is a mean over directions, for the perfect lattice as it is at 0 K, whether or not that survives to this temperature.", "The force constants were fitted to the forces in 118 randomly displaced supercells, with Born charges found by perturbation theory with PBEsol+U, on the crystal as relaxed in that, with a U of 2.8 eV on Cr.", "The forces are those of the antiferromagnetic state that was calculated, at 0 K. Heat that the spins carry is left out, and so is their scattering of phonons. That scattering would lower the lattice's part, above all where the spins are disordered. In our test at 300 K, MnF₂, MnO and MnTe, and NiO and Fe₂O₃ with a U, came out at 0.7 to 1.4 times their measured conductivities, but Cr₂O₃ at 3.4 times.", "The strongest bonds set the cubic forces' share, which says little of a loosely held atom.", "The carriers' medians are weighted by the heat that each mode carries, and that of the free path needn't be the product of the other two. These medians follow whichever modes still carry the heat, so more scattering can raise them.", "The carriers' speed along a direction is only its part that way, and the figures that name no direction are of the mean.", "Branches are counted from the lowest at each wavevector.", "The phonons' mesh has 714 wavevectors, and a listed mode's share of the heat is that of all its equivalent wavevectors together. The modes nearest Γ also stand for the longer waves that the mesh misses, so their shares, and those of the lowest frequencies, depend on the mesh.", "Tunnelling between branches is in the conductivity, and is left out of the shares of the heat and of the medians.", "An element's sites are numbered in the order in which the structure lists them.", "The heat capacity and the diffusivity too are the vibrations' alone.", "Wavevectors q are in the reciprocal axes of the conventional cell. After ≡ comes the shortest equivalent one.", "The remaining notes are on the crystal's structure and ground state.", "Without a U, the gap in r²SCAN+rVV10 of a compound with moments on an open d shell can be several times too narrow.", "r²SCAN+rVV10 can choose the wrong magnetic order, or give one to a crystal that really has none."], "structure": {"cell": {"a": 3.757, "b": 15.751, "c": 9.883}, "sites": [["Cs", "4c", 0, 0.2575, 0.25], ["Be", "4c", 0, 0.5347, 0.25], ["Cr", "4a", 0, 0, 0], ["Se", "4c", 0, 0.9501, 0.25], ["Se", "8f", 0, 0.3952, 0.5561]], "relaxed_in": "r²SCAN+rVV10", "starting_structure": "a calculated one from the Open Quantum Materials Database"}, "values": {"conductivity_W_per_m_K": 3.3, "conductivity_by_axis_W_per_m_K": {"a": 5.9, "b": 1.1, "c": 2.9}, "isotopically_pure_conductivity_W_per_m_K": 3.4, "conductivity_in_100_nm_grains_W_per_m_K": 2.5, "conductivity_by_axis_within_one_100_nm_grain_W_per_m_K": {"a": 4.6, "b": 0.69, "c": 2.1}, "frequency_below_which_heat_is_carried_in_100_nm_grains_cm-1": {"50%": 78, "90%": 181}, "percent_of_heat_by_the_lowest_three_branches_in_100_nm_grains": 32, "lattice_thermal_diffusivity_mm2_per_s": 2.1, "isochoric_heat_capacity_MJ_per_m3_K": 1.55, "heat_carriers": {"median_free_path_nm": 14, "median_speed_km_per_s": 1.9, "median_lifetime_ps": 8.3, "percent_of_heat_capacity_that_carries_half_the_heat": 3.7}, "heat_carriers_along_the_best_direction": {"median_speed_km_per_s": 1.6, "median_lifetime_ps": 6.4, "percent_of_heat_capacity_that_carries_half_the_heat": 4.2}, "heat_carriers_along_the_worst_direction": {"median_speed_km_per_s": 1.6, "median_lifetime_ps": 21, "percent_of_heat_capacity_that_carries_half_the_heat": 0.16}, "frequency_below_which_heat_is_carried_cm-1": {"50%": 58, "90%": 149}, "percent_of_heat_by_frequency_cm-1": {"0 to 25": 22, "25 to 50": 24, "50 to 75": 13, "75 to 100": 16, "100 to 125": 9, "125 to 150": 6, "150 to 175": 2, "175 to 200": 1, "200 to 225": 2, "225 to 250": 2, "over 250": 3}, "percent_of_heat_by_branch": {"1": 10, "2": 19, "3": 18, "4": 3, "5": 5, "6": 4, "7 to 36": 42}, "modes_that_carry_the_most_heat": [{"branch": 3, "at": "q = (1/17, 0, 0)", "equivalent_wavevectors": 2, "frequency_cm-1": 23, "speed_km_per_s": 4.2, "lifetime_ps": 100, "percent_of_heat": 3.7}, {"branch": 3, "at": "q = (0, 0, 1/7)", "equivalent_wavevectors": 2, "frequency_cm-1": 21, "speed_km_per_s": 4.2, "lifetime_ps": 76, "percent_of_heat": 2.4}, {"branch": 3, "at": "q = (1/17, 0, 1/7)", "equivalent_wavevectors": 4, "frequency_cm-1": 28, "speed_km_per_s": 3.7, "lifetime_ps": 47, "percent_of_heat": 2.2}, {"branch": 2, "at": "q = (0, 0, 1/7)", "equivalent_wavevectors": 2, "frequency_cm-1": 11, "speed_km_per_s": 2.2, "lifetime_ps": 220, "percent_of_heat": 1.9}, {"branch": 2, "at": "q = (1/17, 0, 1/7)", "equivalent_wavevectors": 4, "frequency_cm-1": 20, "speed_km_per_s": 2.7, "lifetime_ps": 71, "percent_of_heat": 1.8}, {"branch": 2, "at": "q = (1/17, 0, 0)", "equivalent_wavevectors": 2, "frequency_cm-1": 12, "speed_km_per_s": 2.3, "lifetime_ps": 170, "percent_of_heat": 1.7}, {"branch": 2, "at": "q = (1/17, 1/3, 0)", "equivalent_wavevectors": 4, "frequency_cm-1": 20, "speed_km_per_s": 2.2, "lifetime_ps": 70, "percent_of_heat": 1.5}, {"branch": 1, "at": "q = (1/17, 1/3, 1/7)", "equivalent_wavevectors": 8, "frequency_cm-1": 21, "speed_km_per_s": 2.0, "lifetime_ps": 50, "percent_of_heat": 1.4}], "heat_capacity_weighted_anharmonic_linewidth_percent_of_frequency": 1.4, "cubic_forces_at_classical_thermal_displacements_percent_of_harmonic": 20, "four_phonon_percent_of_heat_carrying_phonons_scattering": 11, "tunnelling_percent_of_conductivity": 2}, "ground_state": {"method": "r²SCAN+rVV10", "program": "dft", "energy_above_hull_meV_per_atom": 0, "magnetic_order": "antiferromagnetic"}, "notes_on_the_results": {"notes": ["The conductivity would be 14% higher without four-phonon scattering, and 1% lower in the relaxation-time approximation.", "Our own correction for the longest sound waves, which phono3py's mesh samples poorly, gives 9% of the conductivity.", "The grains' walls are taken to scatter every phonon. The conductivity in grains includes 0.08 W/(m K) of tunnelling, which was calculated again with the walls' scattering added to the modes' widths. The values by axis within one grain include tunnelling.", "By the fitted force constants, the lowest optical mode at Γ is 45 cm⁻¹, moving the atoms mostly along a, with 92% of its kinetic energy on Cs; and the lowest mode of the waves that double the cell, at the zone-boundary point q = (1, 0, 0) ≡ (0, 1, 0), is 30 cm⁻¹, moving the atoms mostly along c, with 77% of its kinetic energy on Se (45% on Se2 and 32% on Se1) and 19% on Cr. Under 40 cm⁻¹ the fit can be off by tens of cm⁻¹, and can hide a weak instability. A mode can be low because its atoms are heavy, so these shares needn't show which atom is held most loosely.", "A separate calculation of its harmonic spectrum, by frozen waves, found no imaginary mode at its own wavevectors."]}, "run_times": {"this_property": ["Drawing of randomly displaced supercells: 1 s on 4 vCPUs (Intel Xeon).", "r²SCAN+rVV10 single point, 122 runs (spin-polarised): from 12 s (36 atoms, 2×2×2 k-mesh) to 3.7 min (60 atoms, 18 k-points) on 16 vCPUs, summing to 1.7 h.", "PBEsol+U single point (12 atoms, 48 k-points, spin-polarised): 26 s on 4 vCPUs (Intel Xeon).", "PBEsol+U single point, 2 runs (12 atoms, spin-polarised): 18 s (160 k-points) and 19 s (144 k-points) on 16 vCPUs (Intel Xeon).", "PBEsol+U relaxation (12 atoms, 81 k-points, spin-polarised, 5 steps): 31 s on 16 vCPUs (Intel Xeon).", "PBEsol+U single point with band energies, 2 runs (12 atoms, 144 k-points, spin-polarised): 21 s (bands at 27 k-points) and 50 s (bands at 139 k-points) on 16 vCPUs (Intel Xeon).", "PBEsol+U DFPT permittivity and Born charges with their ground state (12 atoms, 80 k-points, 270-point k-mesh for the density and further k-points of its own for the field's response, spin-polarised): 8.1 min on 16 vCPUs (Intel Xeon).", "phono3py and FourPhonon, phonon Boltzmann transport with three-phonon scattering and randomly sampled four-phonon processes, after a fit of force constants to given forces (12 atoms, 714 three-phonon q-points): 3.3 min on 16 vCPUs (AMD EPYC).", "Together these used 30 vCPU-hours."]}}